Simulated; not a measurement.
{"formula": "HfO2", "space_group": "P4_2/nmc", "property": "point defect", "of": {"defect": "interstitial Li"}, "method": {"name": "r²SCAN supercell at one k-point, searched from several starting structures in PBEsol, corrected for its size, and set against HSE06's band edges, with the energies of the states that are stable or nearly so from a larger supercell of 144 atoms", "program": "VASP 6.6.1, with our DFT code for the band edges and the permittivity, and pydefect 0.10.1 for the correction", "known_error": "This sort of defect wasn't checked systematically, but donors' levels deeper than 0.1 eV were 0.4 eV from measured ones on average, and anion vacancies' 0.6 eV; formation energies were 0.5 eV off for Schottky and Frenkel pairs, nearly all in halides, and a like calculation of neutral oxygen vacancies was 0.8 eV off; those tests had no larger supercell."}, "notes": ["Charges from +1 to −1 were calculated, in a supercell of 60 atoms whose images lie 9.5 Å apart. There, at one mean-value k-point, away from Γ, VASP relaxed seven defect structures with PBEsol, and then, with r²SCAN, the best at each charge that the defect held. A relaxation stops, often at its first step in the second functional, once it is predicted to gain under 4 meV more in the first or 8 meV in the second, and that gain is counted. One that runs out of steps may have up to 50 meV left. The size correction (after Kumagai and Oba) uses a static permittivity of 17 to 174 by axis.", "The remaining notes are on the crystal's structure and ground state.", "The gap in r²SCAN is typically 20 to 30% too narrow, by our tests."], "caution": "Some of these results are doubtful; see the notes after them.", "values": {"host_band_gap_eV": 6.37, "stable_charges": [1], "further_charges_may_be_stable": true, "transition_levels": [], "formation_energy_with_fermi_level_at_valence_band_top_eV": {"+1": -3.12}, "formation_energy_with_fermi_level_in_mid_gap_eV": 0.07, "growth_for_these_energies": {"favours_the_defect": "most", "chemical_potentials_from_elements_at_0_K_eV": {"Li": -0.59}, "in_equilibrium_with": ["solid Hf₃O (structure by analogy)", "solid Li₂HfO₃ from the Materials Project"]}}, "structure": {"origin_choice": 2, "cell": {"a": 3.577, "c": 5.203}, "sites": [["Hf", "2a", 0.75, 0.25, 0.75], ["O", "4d", 0.25, 0.25, 0.0539]], "relaxed_in": "r²SCAN", "starting_structure": "a calculated one from the Materials Project"}, "ground_state": {"method": "r²SCAN", "program": "our DFT code", "energy_above_hull_meV_per_atom": 48, "magnetic_order": "none"}, "notes_on_the_results": {"notes": ["Aligned by the mean electrostatic potential, HSE06's valence-band top lies 0.68 eV below r²SCAN's, and its conduction-band bottom 0.44 eV above r²SCAN's, whose gap is 5.25 eV with the supercell's settings. These values leave out spin–orbit coupling, which hardly changes the ground state's gap. Unless it is said below, a deep level stays put while those edges move, so its depth changes by that edge's shift.", "With r²SCAN, VASP also relaxed the states that are stable or nearly so in a larger supercell, of 144 atoms whose images lie 12.6 Å apart, and corrected them likewise. That changed their energies by −0.08 eV at +1 and +0.32 eV at −1. The results include those changes, while the structures and any other state's energy are the first cell's. Counting from the valence-band top, the first cell alone gave (+1/−1) unsettled at 5.36 eV.", "At a charge of +1, it has 4 O at 1.93 Å. At a charge of −1, it has 4 O at 1.79 to 1.85 Å.", "From its element at 0 K, whatever else that would form, it costs 0.59 eV less.", "At a charge of −1 the defect has more electrons than its kind usually holds. The extra electrons may be trapped on the host's atoms beside it, and no run shows whether they would be lower if trapped far away.", "These further numbers aren't settled. A state at a charge of 0 isn't counted, since a carrier might trap itself more deeply. If it is counted, then by r²SCAN's own states, at +1, 0 and −1, the metastable (+1/0) lies 0.54 eV below the conduction-band bottom. At a charge of 0 the search for a trapped electron found one that is bound by 0.64 eV, but only 24% of it lies on its leading atom. The distortion that traps the electron costs 1.27 eV, so that its light would peak at 4.46 eV.", "At a charge of −1, but for the move of the conduction-band bottom to HSE06's, electrons are bound hardly more deeply than in the perfect crystal, if at all, and may lie on the host. So that charge isn't counted. Whether a charge more negative than +1 is stable isn't known, since that turns on an energy that this method can't give.", "These numbers aren't settled, and are only for information. With the Fermi level at the valence-band top, the formation energy came out at 8.01 eV at a charge of −1. Counted from the valence-band top, the runs put the level (+1/−1) at 5.57 eV.", "O₂ is taken as no richer than at 1000 K and 1 bar, and all else is at 0 K. With the Fermi level less than 3.12 eV above the valence-band top its energy is below zero, so it would form until it had pushed the Fermi level back.", "Only the nearest neighbours are listed, so longer bonds may be left out. HSE06 often makes so wide a gap too narrow, by a few tenths of an eV or, in the widest, by over 2 eV, so levels may lie further from one edge or both than is given, and one just inside the true gap may be missed. The edges' error also passes into the formation energies of charged states, and of those with a shallow or localised carrier.", "The remaining notes are on the crystal's structure and ground state.", "The crystal lies 48 meV per atom above another structure of this formula, a measured one (COD 1528988) in space group P2_1/c."]}, "run_times": {"this_property": ["Our DFT code, r²SCAN single point (6 atoms, 150 k-points): 5 s on 4 vCPUs (AMD EPYC).", "Our DFT code, HSE06 single point with band energies (6 atoms, 72 k-points, bands at 3 k-points): 16 s on 16 vCPUs (AMD EPYC).", "Our DFT code, r²SCAN single point with band energies (6 atoms, 256 k-points, bands at 4 k-points): 7 s on 4 vCPUs (AMD EPYC).", "Our DFT code, r²SCAN DFPT Γ-point phonons, permittivity and Born charges with their ground state (6 atoms, 150 k-points, further k-points of its own for the field's response): 28 s on 4 vCPUs (AMD EPYC).", "pydefect, finite-size charge corrections, 16 runs: 2 to 5 s each on 4 vCPUs, summing to 40 s.", "Its runs, timed or not, include those on the perfect crystal, and any on an element, but not those behind its hull of competing phases."]}}